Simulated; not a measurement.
{"formula": "MgCrO4", "space_group": "Cmcm", "property": "point defect", "of": {"defect": "O vacancy", "site": ["O", "8f", 0, 0.2467, 0.0438]}, "method": {"name": "r²SCAN supercell at one k-point, searched from several starting structures in PBEsol, corrected for its size, and set against HSE06's band edges", "program": "VASP 6.6.1, with our DFT code for the band edges and the permittivity, our DFT code for the search for higher spins, and pydefect 0.10.1 for the correction", "known_error": "Seven anion vacancies' levels were 0.6 eV from measured ones on average; formation energies were 0.5 eV off for Schottky and Frenkel pairs, nearly all in halides, and a like calculation of neutral oxygen vacancies was 0.8 eV off."}, "notes": ["The remaining notes are on the crystal's structure and ground state.", "In a chromate or an alkali metal's vanadate, the gap in r²SCAN can be too wide, as four were by 15 to 23% in our tests."], "caution": "Some of these results are doubtful; see the notes after them.", "structure": {"cell": {"a": 5.485, "b": 8.314, "c": 6.345}, "sites": [["Mg", "4a", 0, 0, 0], ["Cr", "4c", 0, 0.3587, 0.25], ["O", "8f", 0, 0.2467, 0.0438], ["O", "8g", 0.2479, 0.973, 0.25]], "relaxed_in": "r²SCAN", "starting_structure": "a calculated one from the Materials Project"}, "values": {"host_band_gap_eV": 3.78, "stable_charges": [2, 1, 0], "further_charges_may_be_stable": true, "transition_levels": [{"charges": "+2/+1", "above_valence_band_eV": 1.71, "below_conduction_band_eV": 2.08}, {"charges": "+1/0", "above_valence_band_eV": 2.49, "below_conduction_band_eV": 1.3}], "formation_energy_with_fermi_level_at_valence_band_top_eV": {"+2": -1.63, "+1": 0.07, "0": 2.56}, "formation_energy_with_fermi_level_in_mid_gap_eV": 1.97, "growth_for_these_energies": {"chemical_potentials_from_elements_at_0_K_eV": {"O": -0.97}, "in_equilibrium_with": ["solid MgO from the Materials Project", "solid MgCr₂O₄ from the Materials Project"]}, "unpaired_electrons": {"+2": 0, "+1": 1, "0": 2}, "capture_of_a_carrier": {"charge_before": 2, "captures": "electron", "zero_phonon_line_eV": 2.08, "relaxation_energy_eV": null, "mean_phonon_energy_meV": null, "huang_rhys_factor": null, "classical_barrier_to_nonradiative_capture_eV": null, "emission_peak_if_radiative_eV": null, "emission_width_at_300_K_eV": null}}, "ground_state": {"method": "r²SCAN", "program": "our DFT code", "energy_above_hull_meV_per_atom": 0, "magnetic_order": "none"}, "notes_on_the_results": {"notes": ["Charges from +2 to 0 were calculated, in a supercell of 96 atoms whose images lie 11.0 Å apart. There, at one mean-value k-point, away from Γ, VASP relaxed seven defect structures with PBEsol, and then, with r²SCAN, the best at each charge that the defect held. A relaxation stops, often at its first step in the second functional, once it is predicted to gain under 4 meV more in the first or 8 meV in the second, and that gain is counted. One that runs out of steps may have up to 50 meV left. The size correction (after Kumagai and Oba) uses a static permittivity of 5.9 to 9.6 by axis. Of two sites it is on the one that is lowest at a charge of +2, by 2.14 eV in PBEsol. Its other charges were started only there, and on another site its levels may differ.", "Aligned by the mean electrostatic potential, HSE06's valence-band top lies 0.67 eV below r²SCAN's, and its conduction-band bottom 0.46 eV above r²SCAN's, whose gap is 2.65 eV with the supercell's settings. Unless it is said below, a deep level stays put while those edges move, so its depth changes by that edge's shift.", "At a charge of +2, one O atom nearby moves 2.3 Å, into the empty site (so that the vacancy is then on that atom's site), and then has 1 Cr at 1.58 Å. At a charge of +1, with one unpaired electron and 77% of the atoms' spin on one Cr, one O atom nearby moves 2.3 Å, into the empty site (so that the vacancy is then on that atom's site), and then has 1 Cr at 1.59 Å. At a charge of 0, with two unpaired electrons and 88% of the atoms' spin on one Cr, its nearest Cr (at first 1.61 Å away) moves about 0.3 Å outwards.", "By these energies the crystal can't form from O₂ at 1000 K and 1 bar (−1.10 eV for O), so the growth that needs the least of that gas is taken, whether or not it is the best.", "Where a closed shell's last filled and first empty orbitals lay close in energy and were at least partly localised, our DFT code relaxed it in r²SCAN both without spin and as a triplet. For the charge of 0, where they lay 0.63 eV apart, the triplet was then relaxed in VASP too, and there it lies 0.30 eV lower than the closed shell, and so takes its place. No state with opposed spins and no net moment was sought.", "At a charge of +2 the defect can capture an electron from the conduction-band bottom, which frees 2.08 eV. The energy that the atoms then give to phonons is uncertain, since before they move the captured carrier may lie partly in a band, so it isn't given, and nor is what follows from it. Any error in HSE06's gap passes into these energies. The electron is taken from its band's edge, though by this method it first traps itself in this crystal, by 0.43 eV, which would lower the zero-phonon line by as much.", "No run was made at a negative charge, since the search stops where PBEsol shows no level of the defect's own for more electrons, so such a state isn't ruled out.", "With the Fermi level less than 0.82 eV above the valence-band top its energy is below zero, so it would form until it had pushed the Fermi level back.", "Each charge's spin was chosen in PBEsol, unless a triplet was run as above, and at a k-point that splits degenerate levels, so a higher one may be the true one. At a charge of +2 and +1 the vacancy has moved from the site that is named to a neighbouring one, which may be of another kind. Only the nearest neighbours are listed, so longer bonds may be left out. In such a compound of Cr, HSE06's gap may be too wide as well as too narrow, and the levels' depths err with it. The edges' error also passes into the formation energies of charged states, and of those with a shallow or localised carrier."]}, "run_times": {"this_property": ["Our DFT code, r²SCAN single point (12 atoms, 60 k-points): 5 s on 4 vCPUs (AMD EPYC).", "Our DFT code, HSE06 single point with band energies (12 atoms, 84 k-points, bands at 1 k-point): 33 s on 16 vCPUs (AMD EPYC).", "Our DFT code, r²SCAN single point with band energies (12 atoms, 180 k-points, bands at 4 k-points): 7 s on 4 vCPUs (AMD EPYC).", "Our DFT code, r²SCAN DFPT Γ-point phonons, permittivity and Born charges with their ground state (12 atoms, 128 k-points, further k-points of its own for the field's response): 27 s on 16 vCPUs (AMD EPYC).", "pydefect, finite-size charge corrections, 9 runs: 2 to 3 s each on 4 vCPUs (AMD EPYC), summing to 24 s.", "Our DFT code, r²SCAN relaxation of a supercell's atoms, to compare its spins, 2 runs (95 atoms, 1 k-point): 59 s (2 steps) and 11 min (spin-polarised, 4 steps) on 4 vCPUs (Intel Xeon).", "Its runs, timed or not, include those on the perfect crystal, and any on an element, but not those behind its hull of competing phases."]}}